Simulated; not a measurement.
{"formula": "SO3", "space_group": "Ama2", "property": "effective masses", "method": {"name": "r²SCAN+rVV10 without spin–orbit coupling or phonons, as the bare bands' conductivity masses, averaged over each edge's carriers at 300 K", "program": "The DFT code and BoltzTraP2 26.3.1", "known_error": "We have no test on bands as narrow as its holes', whose masses depend strongly on the functional, and whose real carriers often hop as small polarons, while in our tests the electrons' masses of 12 semiconductors were 8% off HSE06's."}, "notes": ["A carrier's mass is the harmonic mean over directions.", "The distance to the next band is the least at one k-point, among the states within 0.1 eV of the edge.", "Coordinates of k are in the reciprocal axes of the conventional cell.", "The remaining notes are on the crystal's structure and ground state.", "The gap in r²SCAN+rVV10 is typically 20 to 30% too narrow, by our tests."], "values": {"electron_mass_mₑ": 0.8, "electron_masses_by_direction_mₑ": {"along a": 0.32, "along c": 2.5, "along b": 4.8}, "electron_density_of_states_mass_mₑ": 1.3, "effective_density_of_conduction_states_at_300_K_per_cm3": 3.9e+19, "conduction_bottom_at": "Γ", "distance_to_the_next_conduction_band_eV": 2.23, "hole_mass_mₑ": 9.9, "hole_masses_by_direction_mₑ": {"along a": 4.0, "along c": 33, "along b": 42}, "hole_density_of_states_mass_mₑ": 21, "effective_density_of_valence_states_at_300_K_per_cm3": 2.4e+21, "valence_top_at": "zone-boundary point k = (0, 1, 0)", "distance_to_the_next_valence_band_eV": 0.07}, "structure": {"cell": {"a": 4.78, "b": 8.93, "c": 4.71}, "sites": [["S", "4b", 0.25, 0.0951, 0], ["O", "4a", 0, 0, 0.1497], ["O", "4b", 0.25, 0.075, 0.7039], ["O", "4b", 0.25, 0.235, 0.1385]], "relaxed_in": "r²SCAN+rVV10", "starting_structure": "a calculated one from the Open Quantum Materials Database"}, "ground_state": {"method": "r²SCAN+rVV10", "program": "dft", "energy_above_hull_meV_per_atom": 34, "magnetic_order": "none"}, "notes_on_the_results": {"notes": ["The remaining notes are on the crystal's structure and ground state.", "The crystal lies 34 meV per atom above another structure of this formula, a measured one (COD 9010982) in space group P2_1/c."]}, "run_times": {"this_property": ["r²SCAN+rVV10 single point with band energies, 2 runs (8 atoms, 96 k-points): 5 s (bands at 1 k-point) and 9 s (bands at 100 k-points) on 4 vCPUs (AMD EPYC).", "r²SCAN+rVV10 single point with band energies, 4 runs (8 atoms, 96 k-points): from 7 s (bands at 285 k-points) to 9 s (bands at 320 k-points) on 16 vCPUs (AMD EPYC), summing to 30 s.", "BoltzTraP2, band interpolation and Boltzmann transport (8 atoms, 4 bands, 601 irreducible k-points): 12 s on 4 vCPUs (AMD EPYC).", "Together these used 9.7 vCPU-minutes."]}}